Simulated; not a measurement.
{"formula": "Dy4Sb3", "space_group": "I-43d", "property": "electric field gradients and quadrupole couplings", "method": {"name": "r²SCAN+rVV10", "program": "our DFT code", "known_error": "In our tests on 74 crystals, 83 quadrupole couplings of various elements lay typically 10% from the measured ones, and within 25% four times in five, though small ones can be far off."}, "notes": ["The gradients are for atoms at rest. Vzz is the tensor's principal value of largest size. A coupling is the size of eQVzz/h, for the isotope's tabulated quadrupole moment Q (Stone, IAEA, INDC(NDS)-0833, 2021).", "Spin–orbit coupling is left out, which can move the gradients at and beside Sb. In our tests it moved some heavy elements' by next to nothing, and Bi's in Bi₂Se₃ by over half.", "In our tests on five metals of lanthanides with 4f in the core, each relaxed in both codes, our DFT code's and VASP's gradients at atoms other than the lanthanide and Pt differed by up to a quarter, and small ones and their asymmetries by more.", "Any hyperfine field from the 4f moments of Dy is left out.", "The remaining notes are on the crystal's structure and ground state.", "Dy is calculated as trivalent, with its 4f electrons held in the core, so their moment and levels are left out. Its PAW file is pslibrary's, regenerated with an added f projector that was set by agreement with VASP.", "The ground state's values with spin–orbit coupling are our DFT code's without it, plus the changes that VASP finds in r²SCAN, since our DFT code can't add it with our PAW files that hold 4f electrons in the core."], "structure": {"cell": {"a": 9.115}, "sites": [["Dy", "16c", 0.0721, 0.0721, 0.0721], ["Sb", "12a", 0.375, 0, 0.25]], "relaxed_in": "r²SCAN+rVV10", "starting_structure": "a calculated one from the Materials Project"}, "values": {"sites": {"Dy": {"Vzz_1e21_V_per_m2": null}, "Sb": {"Vzz_1e21_V_per_m2": 8.15, "asymmetry": 0.0, "Vzz_axis": "along ⟨100⟩", "isotope": "121Sb", "quadrupole_coupling_size_MHz": 107, "highest_NQR_line_MHz": 32.1}}}, "ground_state": {"method": "r²SCAN+rVV10", "program": "our DFT code", "energy_above_hull_meV_per_atom": 36, "magnetic_order_without_4f_moments": "none"}, "notes_on_the_results": {"notes": ["In 10²¹ V/m², Vzz comes out as −2.69 (asymmetry 0.00) at Dy. That isn't given as a value, since the 4f electrons are frozen as a round shell, which leaves out their own gradient.", "Among the atoms of Sb, Vzz lies along 3 different directions.", "By Löwdin's projections, Sb's p orbital along the axis of Vzz holds 1.25 electrons, and the two across it 1.29 each on average. These counts move charge from anions to cations, so they compare only between sites with like neighbours, and to about 0.03 electron. In our tests an imbalance of under 0.2 electron followed the gradient poorly."]}, "run_times": {"this_property": ["Our DFT code, r²SCAN+rVV10 single point with electric field gradients (14 atoms, 8×8×8 k-mesh): 14 s on 16 vCPUs (AMD EPYC).", "Our DFT code, r²SCAN+rVV10 single point with electric field gradients (14 atoms, 7×7×7 k-mesh): 36 s on 4 vCPUs (AMD EPYC).", "Our DFT code, r²SCAN+rVV10 single point (14 atoms, 7×7×7 k-mesh): 45 s on 4 vCPUs (AMD EPYC).", "Together these used 9.1 vCPU-minutes."]}}